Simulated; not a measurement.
{"formula": "Ru2MnAl", "space_group": "P4/mmm", "property": "orbital make-up of the electronic states", "method": {"name": "r²SCAN, with Löwdin's projections of the states", "program": "our DFT code", "known_error": "In our tests on 61 crystals, our DFT code and VASP agreed within 0.05 eV on a centre and 1 point on a share nine times in ten, but another choice of orbitals often changes a share by 10 to 60% of itself, and typically moves a centre by 0.1 eV, or by 0.3 for an early metal's d and 0.7 for a metal's p."}, "notes": ["Our DFT code projects the states on free atoms' orbitals, made orthogonal by Löwdin's method, and our own script averages over energy, so counts and shares are approximate.", "A shell's centre is the mean energy of the middle 80% of its filled states, over all its element's atoms, and its marks are the means around their 10% and 90% points. Its count includes its share of the bonds, so a formally empty shell has one too.", "Energies are from the Fermi level, and states are counted down to −12 eV, or −17 for Al 3p. A shell may have gaps between its marks, so its centre is a mean and needn't be a level. Weight in a distant band can pull a mark far out, and the centre too.", "Densities of states are of both spins, and are converged to about 5%, except beside narrow peaks and in dips. Those at the Fermi level are averaged over about 0.1 eV, so beside a steep edge they take in its tail.", "The rest of the states lies in shells that aren't named, such as most elements' outer s, or in no orbital, as between the atoms. Most metals' empty p shells aren't projected on, so their neighbours' counts and shares take in part of that weight.", "The remaining notes are on the crystal's structure and ground state.", "r²SCAN can give a metal moments that are too large, or that the real one lacks, and can choose the wrong order."], "structure": {"cell": {"a": 4.222, "c": 2.973}, "sites": [["Ru", "2e", 0, 0.5, 0.5], ["Mn", "1a", 0, 0, 0], ["Al", "1c", 0.5, 0.5, 0]], "relaxed_in": "r²SCAN", "starting_structure": "a calculated one from the Open Quantum Materials Database"}, "values": {"filled_shells": {"Ru 4d": {"electrons_per_atom": 7.5, "centre_eV": -2.38, "lower_mark_eV": -4.7, "upper_mark_eV": -0.6}, "Mn 3d": {"electrons_per_atom": 5.5, "centre_eV": -2.8, "lower_mark_eV": -4.6, "upper_mark_eV": -0.9}, "Al 3p": {"electrons_per_atom": 2.2, "centre_eV": -3.49, "lower_mark_eV": -6.2, "upper_mark_eV": -0.9}}, "states_at_the_fermi_level_per_eV_per_atom": 0.6, "mean_states_per_eV_per_atom_in_ranges_from_the_fermi_level": {"−1.5 to 0 eV": 1.24, "−0.3 to 0 eV": 0.79, "0 to 0.3 eV": 0.46, "0 to 1.5 eV": 0.49}, "shares_at_the_fermi_level_percent": {"Ru 4d": 66, "Mn 3d": 16, "Al 3p": 7, "the rest": 10}, "states_at_the_fermi_level_per_eV_per_atom_of_its_element": {"Ru 4d": 0.8, "Mn 3d": 0.39, "Al 3p": 0.18}}, "ground_state": {"method": "r²SCAN", "program": "our DFT code", "energy_above_hull_meV_per_atom": 24, "magnetic_order": "antiferromagnetic"}, "notes_on_the_results": {"notes": ["Within 1.5 eV of the Fermi level the density of states, per eV and atom and averaged over about 0.1 eV, is highest (1.68) at −1.25 eV. It stays above half of that from −2.38 to −0.23 eV, which reaches beyond those 1.5 eV. Within 1.5 eV of the Fermi level it is lowest (0.27) at the upper end of that range.", "The remaining notes are on the crystal's structure and ground state.", "The crystal lies 24 meV per atom above another structure of this formula, one from the Materials Project in space group Fm-3m."]}, "run_times": {"this_property": ["Our DFT code, r²SCAN single point with density of states (8 atoms, 9×9×9 k-mesh, 16×16×16 k-mesh for the density of states, spin-polarised): 22 s on 16 vCPUs (Intel Xeon)."]}}